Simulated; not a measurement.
{"formula": "Ca3Rh2Zn3", "space_group": "Cmcm", "property": "plasma frequency and Fermi velocity", "method": {"name": "r²SCAN", "program": "The DFT code and BoltzTraP2 26.3.1", "known_error": "In our tests on 28 metals, its plasma frequencies missed the measured ones by 13% in the median and were mostly too high, most of all in the magnets Fe and FeSn, at 1.7 and 2.6 times the measured."}, "notes": ["BoltzTraP2 interpolated the bands from 836 irreducible k-points. The sums over the Fermi surface are at 300 K, without spin–orbit coupling. The plasma frequency is Drude's, unscreened. All electrons are taken to have one mean free path λ, which isn't calculated. Correlations that make electrons heavier are left out."], "values": {"plasma_frequency_eV": 3.27, "rms_fermi_velocity_1e5_m_per_s": 4.39, "resistivity_times_mean_free_path_1e-16_ohm_m2": 22.7, "lowest_plasma_frequency_eV": 2.49, "highest_plasma_frequency_eV": 4.03, "resistivity_times_mean_free_path_along_best_axis_1e-16_ohm_m2": 17.3, "resistivity_times_mean_free_path_along_worst_axis_1e-16_ohm_m2": 36.5}, "structure": {"cell": {"a": 4.382, "b": 10.343, "c": 14.861}, "sites": [["Ca", "4c", 0, 0.1217, 0.25], ["Ca", "8f", 0, 0.4151, 0.1033], ["Rh", "8f", 0, 0.2863, 0.5991], ["Zn", "4c", 0, 0.8139, 0.25], ["Zn", "8f", 0, 0.1311, 0.0381]], "relaxed_in": "r²SCAN", "starting_structure": "a calculated one from the Alexandria database"}, "ground_state": {"method": "r²SCAN", "program": "dft", "energy_above_hull_meV_per_atom": 14, "magnetic_order": "none"}, "notes_on_the_results": {"notes": ["The plasma frequency is 4.03 eV along c, 3.11 along a and 2.49 along b, with a root mean square of 3.27. On their own k-mesh, these sums have 0.45 states per eV and atom at the Fermi level.", "The resistivity times λ is 17.3 × 10⁻¹⁶ Ω m² along c, 21.2 along a and 36.5 along b, with a harmonic mean of 22.7.", "The remaining notes are on the crystal's structure and ground state.", "Another structure of this formula, one from Alexandria in space group Pnma, lies 10 meV per atom below the crystal."]}, "run_times": {"this_property": ["r²SCAN single point with band energies, 7 runs (16 atoms, 160 k-points): from 13 s (bands at 147 k-points) to 79 s (bands at 320 k-points) on 16 vCPUs, summing to 6.0 min.", "BoltzTraP2, band interpolation and Boltzmann transport, 4 runs (16 atoms, 9 bands): from 3 s (60 irreducible k-points) to 7 s (836 irreducible k-points) on 4 vCPUs (AMD EPYC), summing to 18 s.", "Together these used 97 vCPU-minutes."]}}